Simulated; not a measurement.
{"formula": "Dy2RuB6", "space_group": "Pbam", "property": "Mössbauer parameters", "of": {"nucleus": "99Ru"}, "method": {"name": "r²SCAN", "program": "our DFT code", "known_error": "In our tests its isomer shifts missed 11 measured ones by 0.06 mm/s on average, of a range of 1.9."}, "notes": ["The parameters are for atoms at rest. Velocities are for the γ ray of 89.4 keV. The coupling is eQVzz, for the excited level's tabulated quadrupole moment Q of +231 mb (Stone, IAEA, INDC(NDS)-0833, 2021).", "The isomer shift is against Ru metal, from the density at the nucleus by a straight line that is fitted to the measured shifts of 11 sites. Four of those are complex ions, which we calculated in salts of our own choice. We haven't compared this nucleus's calculated couplings with measured ones. Any hyperfine field from the 4f moments of Dy is left out.", "The remaining notes are on the crystal's structure and ground state.", "Dy is calculated as trivalent, with its 4f electrons held in the core, so their moment and levels are left out. Its PAW file is pslibrary's, regenerated with an added f projector that was set by agreement with VASP."], "values": {"sites": {"Ru": {"isomer_shift_mm_per_s": -0.24, "quadrupole_coupling_mm_per_s": -0.24, "Vzz_1e21_V_per_m2": -3.14, "asymmetry": 0.23, "Vzz_axis": "at 54° to its shortest bond (to B)"}}}, "structure": {"cell": {"a": 9.131, "b": 11.492, "c": 3.658}, "sites": [["Dy", "4g", 0.0561, 0.1272, 0], ["Dy", "4g", 0.1771, 0.414, 0], ["Ru", "4g", 0.1378, 0.6788, 0], ["B", "4h", 0.0159, 0.2871, 0.5], ["B", "4h", 0.0539, 0.5674, 0.5], ["B", "4h", 0.1116, 0.9692, 0.5], ["B", "4h", 0.1323, 0.8143, 0.5], ["B", "4h", 0.2096, 0.2332, 0.5], ["B", "4h", 0.2472, 0.5801, 0.5]], "relaxed_in": "r²SCAN", "starting_structure": "a calculated one from the Materials Project"}, "ground_state": {"method": "r²SCAN", "program": "our DFT code", "energy_above_hull_meV_per_atom": 0, "magnetic_order_without_4f_moments": "none"}, "notes_on_the_results": {"notes": ["By Löwdin's projections, Ru's d orbitals hold 7.05 electrons, and dxy + dx²−y² − (dxz + dyz)/2 − dz² is −0.17, with z along the axis of Vzz. These counts move charge from anions to cations, so they compare only between sites with like neighbours, and to about 0.03 electron. A positive imbalance makes Vzz more positive, but uneven p orbitals, which aren't counted, often outweigh it."]}, "run_times": {"this_property": ["Our DFT code, r²SCAN single point with electric field gradients, 2 runs (36 atoms): 15 s (144 k-points) and 20 s (240 k-points) on 16 vCPUs (AMD EPYC).", "Our DFT code, r²SCAN single point (36 atoms, 240 k-points): 32 s on 16 vCPUs (AMD EPYC).", "Together these used 18 vCPU-minutes."]}}